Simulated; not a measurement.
{"formula": "Ba2BiIrO6", "space_group": "P-1", "property": "band gap", "method": {"name": "HSE06, without phonons or spin–orbit coupling", "program": "dft", "known_error": "In our one test on a magnet of a 4d or 5d metal HSE06's gap was about 2 eV wider than the measured one, and in 44 magnetic insulators of 3d metals it missed by 0.7 eV on average."}, "notes": ["Whether the gap is direct is judged in the zone of the magnetic cell, which is twice as large as the crystal's primitive cell and folds its bands.", "Spin–orbit coupling, which is left out, may narrow or close this gap.", "In our tests on 266 insulators with bismuth, it took 0.45 eV off the gap in the median, and up to 1.7.", "HSE06 with spin–orbit coupling isn't set up here for magnets.", "An atomic sphere holds only a third to three quarters of a 4d or 5d ion's spin.", "The remaining notes are on the crystal's structure and ground state.", "The crystal's structure is within 0.1 Å of space group R-3.", "The ground state's two gaps alone don't show whether spin–orbit coupling has inverted the bands.", "The magnetic orders were compared without spin–orbit coupling, which is strong on Ir, and can change which is lowest.", "r²SCAN can choose the wrong magnetic order, or give one to a crystal that really has none."], "caution": "Some of these results are doubtful; see the notes after them.", "values": {"band_gap_eV": 1.23, "gap_type": "indirect", "least_direct_gap_eV": 1.31, "band_gap_with_spin_orbit_eV": null, "sizes_of_the_largest_moments_within_atomic_spheres_μB": {"Ir": 0.95, "O": 0.11}}, "structure": {"cell": {"a": 5.953, "b": 5.959, "c": 5.962, "alpha": 60.95, "beta": 60.95, "gamma": 60.96}, "sites": [["Ba", "2i", 0.2514, 0.2514, 0.2515], ["Bi", "1a", 0, 0, 0], ["Ir", "1h", 0.5, 0.5, 0.5], ["O", "2i", 0.2287, 0.3105, 0.7302], ["O", "2i", 0.2651, 0.7761, 0.687], ["O", "2i", 0.3132, 0.7272, 0.2241]], "relaxed_in": "r²SCAN", "starting_structure": "a calculated one from the Materials Project"}, "ground_state": {"method": "r²SCAN", "program": "dft", "energy_above_hull_meV_per_atom": 20, "band_gap_eV": 0.12, "band_gap_with_spin_orbit_eV": 0.13, "magnetic_order": "antiferromagnetic"}, "notes_on_the_results": {"notes": ["HSE06 can hold up moments and open a false gap in a compound of a 4d or 5d metal that is really a metal, as many ruthenates and molybdates are."]}, "run_times": {"this_property": ["HSE06 single point with band energies, 2 runs (20 atoms, 24 k-points, spin-polarised): 8.7 min (bands at 8 k-points) and 8.9 min (bands at 7 k-points) on 16 vCPUs."]}}